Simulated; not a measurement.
{"formula": "Rb2KMgF6", "space_group": "I4/m", "property": "magnetic ordering temperature, exchange couplings and magnons", "method": {"name": "r²SCAN linear response, with a classical Monte Carlo", "program": "The DFT code and UppASD 6.0.2"}, "notes": ["These values belong to the calculated collinear order, which may well not be the real one, and another order would have others.", "The spins are turned slightly, with all the electrons free to relax, and the energy is mapped on E = −Σ J e·e over pairs of unit vectors, so a positive J favours parallel spins.", "The Curie–Weiss temperature is much rougher than an ordering temperature, and can have the wrong sign where couplings compete.", "A coupling's neighbours are the number of such pairs that an atom of its first site has, on average.", "An element's sites are numbered as they come in the structure.", "The remaining notes are on the crystal's structure and ground state.", "r²SCAN can give a metal moments that are too large, or that the real one lacks, and can choose the wrong order."], "caution": "Some of these results are doubtful; see the notes after them.", "values": {"curie_temperature_K": 33, "mean_field_temperature_K": 107, "curie_weiss_temperature_K": 104, "model_keeps_the_order": true, "magnon_bandwidth_meV": 522, "spin_wave_stiffness_meV_Å2": 179, "exchange_stiffness_pJ_per_m": 0.41, "mean_spins_with_what_they_induce_μB": {"F1": 0.14, "F2": 0.18}, "chief_couplings": [{"pair": "F2–F2", "distance_Å": 2.77, "neighbours": 2, "J_meV": 9.2}, {"pair": "F2–F2", "distance_Å": 3.55, "neighbours": 1, "J_meV": 0.06}, {"pair": "F2–F2", "distance_Å": 3.59, "neighbours": 2, "J_meV": 0.08}, {"pair": "F2–F2", "distance_Å": 3.92, "neighbours": 1, "J_meV": 5.4}, {"pair": "F1–F2", "distance_Å": 2.79, "neighbours": 4, "J_meV": 2.2}, {"pair": "F1–F2", "distance_Å": 3.59, "neighbours": 4, "J_meV": 0.6}, {"pair": "F1–F2", "distance_Å": 5.07, "neighbours": 4, "J_meV": -0.19}, {"pair": "F1–F2", "distance_Å": 5.07, "neighbours": 4, "J_meV": 0.0}, {"pair": "F1–F1", "distance_Å": 3.96, "neighbours": 1, "J_meV": 5.8}]}, "structure": {"cell": {"a": 6.227, "c": 9.05}, "sites": [["Rb", "4d", 0, 0.5, 0.25], ["K", "2a", 0, 0, 0], ["Mg", "2b", 0, 0, 0.5], ["F", "4e", 0, 0, 0.281], ["F", "8h", 0.2321, 0.3346, 0]], "relaxed_in": "r²SCAN", "starting_structure": "a calculated one from the Alexandria database"}, "ground_state": {"method": "r²SCAN", "program": "dft", "energy_above_hull_meV_per_atom": 83, "magnetic_order": "ferromagnetic", "kind_of_order_is_decided_in_this_method": false}, "notes_on_the_results": {"notes": ["No d or f shell in it has a moment of over 0.25 μB, so the model takes the atoms with the largest moments for its spins. Such moments needn't act as rigid spins, so its temperatures may be far off.", "An oxide or a halide without a gap is often a false metal, whose couplings can be far from the real crystal's.", "In this calculation it is a metal.", "All of one atom's couplings add up to: F1 +17.8, F2 +30.2 meV. The model fades them out between 12 and 24 Å, and each sum is of the faded ones, though the chief couplings are given whole.", "In the model this order is stable against every small turn, so no spiral, canting or other order lies lower.", "Moments this small change their size as they turn, which the model leaves out, so the temperatures may be wrong by a factor of two or more.", "The magnons are from linear spin-wave theory without anisotropy. Their stiffness is the geometric mean of three principal values that run from 170 to 200 meV Å². The higher magnons would be broadened by the electrons' spin flips. The model holds these small moments at a fixed size, so its magnons may be far off.", "The response is on a k-mesh of 512 points, with a smearing of 0.1 eV.", "A metal's distant couplings converge slowly. In our test on 142 metals of up to 16 atoms, by the force theorem, a k-mesh 1.5 times as fine, with the couplings faded out by 36 Å, changed the mean-field temperature by a median 1%. It changed those stiffnesses and magnon speeds that we would give as values by a median 3%, and one in ten by over 14%, and it reversed the order's stability against small turns in 9 of the metals.", "The remaining notes are on the crystal's structure and ground state.", "The magnetic order is undecided, since the lowest states are too close to rank with confidence.", "The crystal's carriers and moments are those of holes in its anions' p bands. A functional without exact exchange spreads such holes too far, and so can a hybrid on the same symmetric structure. A real crystal would probably trap them, on single anions or in bonds between two, and not be a magnetic metal."]}, "run_times": {"this_property": ["r²SCAN single point (10 atoms, 72 k-points, spin-polarised, light settings): 7 s on 4 vCPUs (Intel Xeon).", "r²SCAN single point with exchange couplings (10 atoms, 8×8×8 k-mesh, spin-polarised): 15 min on 8 vCPUs (Intel Xeon).", "UppASD, classical Heisenberg Monte Carlo temperature scan with the model's ground state and spin waves (6 spins and 5,924 couplings per cell, supercells of some thousands of spins): 4.3 min on 2 vCPUs (AMD EPYC).", "Together these used 2.1 vCPU-hours."]}}